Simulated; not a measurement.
{"formula": "KH2C10O8S4", "space_group": "P-1", "property": "relaxed structure and formation energy", "method": {"name": "r²SCAN", "program": "dft", "known_error": "On compounds other than oxides and halides in our tests, it missed measured formation enthalpies by 0.06 eV per atom and volumes by 1.6% on average. Its competing phases and elements may have used one too. Put on one zero, their energies agreed within 0.13 meV per atom in nine of ten, but about one magnetic run in fifty ended in another state."}, "notes": ["A learned potential took the relaxation's first steps, and DFT finished it. No distortion of lower symmetry was looked for, except any that an order of spins or orbitals brings, so the crystal may be unstable against one.", "The hull is built from a list of measured and predicted phases of these elements, in the same method. Most of those were relaxed by a learned potential and then loosely by DFT, which in a few left the potential's cell as it was.", "The states at the Fermi level are averaged over about 0.1 eV.", "A label such as C1 counts that element's sites, in the structure's order.", "The formation energy is relative to bcc K, H₂ molecules, graphite, O₂ molecules and orthorhombic S₈.", "Our list of phases has no other structure of this formula, so none was compared."], "values": {"formation_energy_eV_per_atom": -0.61, "energy_above_hull_meV_per_atom": 212, "cohesive_energy_eV_per_atom": 5.26, "band_gap_eV": 0.0, "states_at_fermi_level_per_eV_per_atom": 0.1, "unenhanced_sommerfeld_coefficient_mJ_per_K2_per_mol_of_atoms": 0.23, "density_g_per_cm3": 2.01, "volume_Å3_per_atom": 13.8, "magnetic_order": "none", "dimensions_of_bonding": 3, "is_polar": false, "nearest_neighbours_Å": {"H–O": 1.12, "C–O": 1.22, "C–C": 1.36, "C–S": 1.72, "K–O": 2.7}, "neighbours": {"K": "6 O (2 at 2.70, 2 at 2.72 and 2 at 2.83 Å) [KO₆ octahedron, angles 84 to 96°]", "H": "2 O at 1.12 and 1.28 Å (177° apart)", "C1": "1 C at 1.39 Å and 2 S at 1.72 and 1.73 Å", "C2 and C5": "2 O at 1.22 to 1.29 Å (124 to 126° apart) and 1 C at 1.50 to 1.51 Å", "C3 and C4": "2 C at 1.36 to 1.51 Å (131° apart) and 1 S at 1.73 Å", "O1": "1 C at 1.28 Å, 1 H at 1.28 Å and 1 K at 2.72 Å", "O2": "1 H at 1.12 Å, 1 C at 1.29 Å and 1 K at 2.83 Å", "O3": "1 C at 1.23 Å", "O4": "1 C at 1.22 Å and 1 K at 2.70 Å", "S1 and S2": "2 C at 1.72 to 1.73 Å (95° apart)"}, "lowest_mixture_of_other_formulas": [{"formula": "CO2", "space_group": "Pa-3", "share_of_atoms": 0.27, "formation_energy_eV_per_atom": -1.365, "structure_is_from": "the Materials Project"}, {"formula": "C", "share_of_atoms": 0.27}, {"formula": "KHCO3", "space_group": "P-1", "share_of_atoms": 0.24, "formation_energy_eV_per_atom": -1.629, "structure_is_from": "the Materials Project"}, {"formula": "S", "share_of_atoms": 0.16}, {"formula": "H2O", "space_group": "Cmc2_1", "share_of_atoms": 0.06, "formation_energy_eV_per_atom": -1.045, "structure_is_from": "the Materials Project"}], "energy_above_that_mixture_meV_per_atom": 212}, "measured": ["Measured at an unlisted temperature: a = 5.109 Å, b = 6.077 Å, c = 11.099 Å, α = 89.66°, β = 86.03° and γ = 86.06° (Inorganic Chemistry, 2010; COD 4316171). The relaxed volume is 0.6% larger. In the measured cell, the relaxed fractional coordinates put every atom but H within 0.15 Å of its measured place, and every H within 0.30 Å. A measured place of H is often rough, above all where it was found with X-rays, which hardly see H and put it too near the atom that it is bonded to.", "Measured: volume 13.72 Å³/atom (293 K, diffraction)."], "structure": {"cell": {"a": 5.267, "b": 5.859, "c": 11.259, "alpha": 88.12, "beta": 85.55, "gamma": 85.18}, "sites": [["K", "1a", 0, 0, 0], ["H", "2i", 0.2473, 0.4639, 0.8662], ["C", "2i", 0.0921, 0.5089, 0.4526], ["C", "2i", 0.3287, 0.2187, 0.7301], ["C", "2i", 0.3858, 0.4388, 0.2646], ["C", "2i", 0.4595, 0.6326, 0.3109], ["C", "2i", 0.5167, 0.6861, 0.846], ["O", "2i", 0.1851, 0.2794, 0.8225], ["O", "2i", 0.311, 0.6234, 0.9036], ["O", "2i", 0.3085, 0.0514, 0.6693], ["O", "2i", 0.3632, 0.1574, 0.1246], ["S", "2i", 0.1351, 0.3118, 0.3409], ["S", "2i", 0.2911, 0.7296, 0.4396]], "relaxed_in": "r²SCAN", "before_relaxation": {"source": "a measured one from the Crystallography Open Database", "space_group": "P-1", "cell": {"a": 5.109, "b": 6.077, "c": 11.099, "alpha": 89.66, "beta": 86.03, "gamma": 86.06}, "sites": [["K", "1a", 0, 0, 0], ["H", "2i", 0.201, 0.441, 0.86], ["C", "2i", 0.0961, 0.5085, 0.4524], ["C", "2i", 0.3138, 0.2162, 0.7286], ["C", "2i", 0.4024, 0.4417, 0.2636], ["C", "2i", 0.4716, 0.6333, 0.3111], ["C", "2i", 0.4914, 0.6812, 0.8498], ["O", "2i", 0.1609, 0.275, 0.8213], ["O", "2i", 0.2842, 0.6164, 0.9067], ["O", "2i", 0.2969, 0.0529, 0.6674], ["O", "2i", 0.3895, 0.1618, 0.121], ["S", "2i", 0.1494, 0.3128, 0.3404], ["S", "2i", 0.2935, 0.7284, 0.4412]]}}, "notes_on_the_results": {"notes": ["Without a learned potential's first steps, DFT ends in a similar structure, which isn't clearly lower.", "No lower state came from starting with parallel spins.", "Its Fermi level lies about 0.3 eV above a gap of about 1.5 eV, with 1 electron between them for every 25 atoms, and about 0.3 eV below a gap of about 1.1 eV, with 1 hole between them for every 25 atoms."]}, "run_times": {"relaxation_and_ground_state": ["The learned potential PET-MAD, first guess at the structure, which DFT may not use (25 atoms): 18 s on 4 vCPUs (Intel Xeon).", "r²SCAN single point, 11 runs (25 atoms): from 6 s (60 k-points, light settings) to 26 s (252 k-points) on 16 vCPUs (AMD EPYC), summing to 2.5 min.", "r²SCAN relaxation, 5 runs (25 atoms): from 17 s (48 k-points, 9 steps) to 40 s (120 k-points, 12 steps) on 16 vCPUs (AMD EPYC), summing to 2.2 min.", "r²SCAN single point with band energies (25 atoms, 144 k-points, bands at 358 k-points): 28 s on 16 vCPUs (AMD EPYC).", "Together these used 84 vCPU-minutes."]}}